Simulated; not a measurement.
{"formula": "Cs2KUBr6", "space_group": "Fm-3m", "property": "magnetic ground state among collinear orders", "method": {"name": "r²SCAN+U (U = 1 eV on uranium)", "program": "dft", "known_error": "On oxides and halides of Ce and uranium we have tested it on only two measured magnets, which are too few to give its error."}, "notes": ["The moments are spins alone, and a site's is that within a sphere whose radius is about 0.4 of its atom's shortest bond.", "The values with spin–orbit coupling rest on a further run, with no atom moved and the spins started along c. All the others leave it out. A small change in an actinide's spin doesn't show that the coupling matters little.", "The moments on uranium are the spins alone, without the orbital moment, which opposes the spin and is usually as large or larger. The real moments on uranium, and their order, may be quite different, or they may vanish.", "In our tests on UO₂, CeO₂ and CeF₃, the gap in r²SCAN+U was about 1 to 3 eV too narrow (against the measured gaps in Chen and Kaltsoyannis, J. Phys. Chem. C 126, 11426, 2022; Lukens et al., Chemical Science, 2023; and Itoh et al., Journal of Luminescence, 2009).", "With spin–orbit coupling a gap in r²SCAN+U is usually too narrow, so it needn't be nearer the real one than the gap without."], "caution": "Some of these results are doubtful; see the notes after them.", "structure": {"cell": {"a": 12.012}, "sites": [["Cs", "8c", 0.25, 0.25, 0.25], ["K", "4a", 0, 0, 0], ["U", "4b", 0.5, 0.5, 0.5], ["Br", "24e", 0.2589, 0, 0]], "relaxed_in": "r²SCAN+U (U = 1 eV on uranium)", "starting_structure": "a calculated one from the Alexandria database"}, "values": {"magnetic_order": "ferromagnetic", "kind_of_order_is_decided_in_this_method": false, "net_moment_μB_per_formula_unit": 3.0, "magnetisation_T": 0.081, "site_moments_μB": {"U": 2.77}, "with_spin_orbit": {"sizes_of_spin_moments_μB": {"U": 2.67}, "net_spin_moment_μB_per_formula_unit": 2.9}, "without_it_on_the_same_k_points": {"sizes_of_spin_moments_μB": {"U": 2.77}, "net_spin_moment_μB_per_formula_unit": 3.0}, "list_of_orders": [{"order": "spins opposed in half of the U–U pairs at 8.49 Å", "energy_meV_per_magnetic_atom": 0.0}, {"order": "parallel spins", "energy_meV_per_magnetic_atom": 0}, {"order": "spins opposed in 2/3 of the U–U pairs at 8.49 Å", "energy_meV_per_magnetic_atom": 0.1}, {"order": "no moments", "energy_meV_per_magnetic_atom": 2849}]}, "ground_state": {"method": "r²SCAN+U", "program": "dft", "energy_above_hull_meV_per_atom": 29}, "notes_on_the_results": {"notes": ["By their coarse meshes of k-points, the list's energies can be several meV off.", "The magnetic order is undecided, since the lowest states are too close to rank with confidence. One of them has opposed spins and no net moment, and the values are for another. The spins lie 8.5 Å or more apart and hardly couple, so they would be paramagnetic at all but the lowest temperatures.", "This is the lowest state found from four collinear starts. The list's distances and energies, per U, are from rougher runs with fewer k-points, on the structure relaxed from parallel spins. With the full k-points, and relaxed only where that promised a gain, the best other state lies within 0.1 meV per U of it. In the list, the state at +2849 is a metal.", "The electrons with a U may settle in several states, and this is the lowest that a search found in this cell."]}}